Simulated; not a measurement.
{"formula": "Sc5Pd4Al", "space_group": "P4/mmm", "property": "orbital make-up of the electronic states", "method": {"name": "r²SCAN, with Löwdin's projections of the states", "program": "our DFT code", "known_error": "In our tests on 61 crystals, our DFT code and VASP agreed within 0.05 eV on a centre and 1 point on a share nine times in ten, but another choice of orbitals often changes a share by 10 to 60% of itself, and typically moves a centre by 0.1 eV, or by 0.3 for an early metal's d and 0.7 for a metal's p."}, "notes": ["Our DFT code projects the states on free atoms' orbitals, made orthogonal by Löwdin's method, and our own script averages over energy, so counts and shares are approximate.", "A shell's centre is the mean energy of the middle 80% of its filled states, over all its element's atoms, and its marks are the means around their 10% and 90% points. Its count includes its share of the bonds, so a formally empty shell has one too.", "Energies are from the Fermi level, and states are counted down to −12 eV, or −17 for Sc 3d and Al 3p. A shell may have gaps between its marks, so its centre is a mean and needn't be a level. Weight in a distant band can pull a mark far out, and the centre too.", "Densities of states are of both spins, and are converged to about 5%, except beside narrow peaks and in dips. Those at the Fermi level are averaged over about 0.1 eV, so beside a steep edge they take in its tail.", "The rest of the states lies in shells that aren't named, such as most elements' outer s, or in no orbital, as between the atoms. Most metals' empty p shells aren't projected on, so their neighbours' counts and shares take in part of that weight.", "The d shell of Sc is wide enough to take in part of the neighbours' states, so its weight in the filled states and at the Fermi level can be too high."], "structure": {"cell": {"a": 3.303, "c": 16.677}, "sites": [["Sc", "1a", 0, 0, 0], ["Sc", "2g", 0, 0, 0.1974], ["Sc", "2g", 0, 0, 0.393], ["Pd", "2h", 0.5, 0.5, 0.0996], ["Pd", "2h", 0.5, 0.5, 0.2992], ["Al", "1d", 0.5, 0.5, 0.5]], "relaxed_in": "r²SCAN", "starting_structure": "a calculated one from the Alexandria database"}, "values": {"filled_shells": {"Sc 3d": {"electrons_per_atom": 1.8, "centre_eV": -2.29, "lower_mark_eV": -4.5, "upper_mark_eV": -0.3}, "Pd 4d": {"electrons_per_atom": 9.3, "centre_eV": -3.68, "lower_mark_eV": -4.5, "upper_mark_eV": -2.6}, "Al 3p": {"electrons_per_atom": 2.5, "centre_eV": -2.43, "lower_mark_eV": -5.4, "upper_mark_eV": -0.6}}, "states_at_the_fermi_level_per_eV_per_atom": 0.61, "mean_states_per_eV_per_atom_in_ranges_from_the_fermi_level": {"−1.5 to 0 eV": 0.5, "−0.3 to 0 eV": 0.61, "0 to 0.3 eV": 0.56, "0 to 1.5 eV": 1.06}, "shares_at_the_fermi_level_percent": {"Sc 3d": 59, "Pd 4d": 13, "Al 3p": 4, "the rest": 24}, "states_at_the_fermi_level_per_eV_per_atom_of_its_element": {"Sc 3d": 0.72, "Pd 4d": 0.2, "Al 3p": 0.24}}, "ground_state": {"method": "r²SCAN", "program": "our DFT code", "energy_above_hull_meV_per_atom": 11, "magnetic_order": "none"}, "notes_on_the_results": {"notes": ["Within 1.5 eV of the Fermi level the density of states, per eV and atom and averaged over about 0.1 eV, is highest (1.68) at +1.05 eV. Within 1.5 eV of the Fermi level it is lowest (0.37) at −1.35 eV."]}, "run_times": {"this_property": ["Our DFT code, r²SCAN single point with density of states (10 atoms, 363 k-points, 1,600-point k-mesh for the density of states): 18 s on 16 vCPUs (AMD EPYC)."]}}